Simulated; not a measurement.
{"formula": "Ba4As2Te", "space_group": "I4_1/amd", "property": "large polarons", "method": {"name": "r²SCAN+rVV10, by Fröhlich's model and Feynman's solution of it, from the band masses, the Born charges and the vibrations at Γ, with the response to a field in r²SCAN", "program": "dft", "known_error": "In our tests on six simple semiconductors and halides, the electrons' coupling lay within 20% of the value that follows from measurements in five (listed by Devreese, arXiv:cond-mat/0004497) and was half of it in CuCl (whose measured phonon we took from memory), and holes, edges of d or f bands and compounds of Pb, Bi or Po weren't tested."}, "notes": ["Spin–orbit coupling is left out. Where an edge is made of the levels of As or Te, other than s levels, it can change that carrier's mass severalfold, and the other values change with the mass.", "Masses are in electron masses, at the polar phonons' energy from each band edge, and α is the Fröhlich coupling. The model leaves out short-range forces, which can trap a carrier whatever its α.", "The remaining notes are on the crystal's structure and ground state.", "Without spin–orbit coupling, a narrow gap in r²SCAN+rVV10 of a compound of Sb, Te, Hg or Tl can be too wide as well as too narrow."], "caution": "Some of these results are doubtful; see the notes after them.", "structure": {"origin_choice": 2, "cell": {"a": 10.544, "c": 10.757}, "sites": [["Ba", "16h", 0, 0.067, 0.7124], ["As", "8c", 0, 0, 0], ["Te", "4b", 0, 0.25, 0.375]], "relaxed_in": "r²SCAN+rVV10", "starting_structure": "a calculated one from the Alexandria database"}, "values": {"electron_frohlich_coupling": null, "electron_polaron_binding_meV": null, "electron_polaron_mass_m_e": null, "hole_frohlich_coupling": null, "hole_polaron_binding_meV": null, "hole_polaron_mass_m_e": null, "mean_longitudinal_polar_phonon_meV": null}, "ground_state": {"method": "r²SCAN+rVV10", "program": "dft", "energy_above_hull_meV_per_atom": 77, "magnetic_order": "none"}, "notes_on_the_results": {"notes": ["A vibration at Γ is imaginary, at 37i cm⁻¹, so the crystal would distort. That vibration's kinetic energy is 51% Ba and 49% As.", "ε∞ is 6.42. What follows is for the undistorted crystal, and leaves out any vibration that stays imaginary with the long wave's own field. By the others, 1/ε∞ − 1/ε₀, as a mean over directions, is 0.0928. The longitudinal polar modes that screen most lie between 5 and 22 meV. One mean stands for them only roughly. Of all this, only ε∞ counts as a value.", "Electrons, at Γ: the conductivity mass is 0.30, and α uses ⟨√m⟩² = 0.31. Summed over the polar modes, α is 1.71, and with a mean phonon of 14 meV the length √(ħ/2mω) is 30.0 Å. The polaron is bound by 24.2 meV, and its mass is 0.41. None of these numbers for the electrons counts as a value, since the crystal would distort.", "Holes, at Γ: the conductivity mass is 1.2, and α uses ⟨√m⟩² = 1.2. Summed over the polar modes, α is 3.43, and with a mean phonon of 14 meV the length √(ħ/2mω) is 15.0 Å. The polaron is bound by 49.7 meV, and its mass is 2.5. None of these numbers for the holes counts as a value, since the crystal would distort.", "With so narrow a calculated gap, ε∞ and a light band's mass can be far off, and the polarons' values with them."]}, "run_times": {"this_property": ["r²SCAN+rVV10 finite-difference Γ-point phonons with their ground state, 2 runs (14 atoms): 54 s (45 k-points) and 3.9 min (192 k-points) on 16 vCPUs (AMD EPYC).", "r²SCAN DFPT permittivity and Born charges with their ground state (14 atoms, 45 k-points, further k-points of its own for the field's response): 51 s on 16 vCPUs (Intel Xeon).", "r²SCAN+rVV10 single point with band energies (14 atoms, 45 k-points, bands at 49 k-points): 25 s on 16 vCPUs (Intel Xeon).", "Together these used 97 vCPU-minutes."]}}